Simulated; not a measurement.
{"formula": "Sc4Ir3Ag", "space_group": "P4/mmm", "property": "Mössbauer parameters", "of": {"nucleus": "193Ir"}, "method": {"name": "r²SCAN", "program": "dft", "known_error": "These runs use's own PAW data, which differ from the ground state's."}, "notes": ["Spin–orbit coupling is left out, which can move the gradients at and beside Ir. In our tests it moved some heavy elements' by next to nothing, and Bi's in Bi₂Se₃ by over half."], "caution": "Some of these results are doubtful; see the notes after them.", "values": {"sites": {"Ir1": {"isomer_shift_mm_per_s": 1.22, "quadrupole_splitting_mm_per_s": 0.63, "Vzz_1e21_V_per_m2": 4.1, "asymmetry": 0, "Vzz_axis": "along c"}, "Ir2": {"isomer_shift_mm_per_s": 1.33, "quadrupole_splitting_mm_per_s": 0.27, "Vzz_1e21_V_per_m2": 1.78, "asymmetry": 0, "Vzz_axis": "along c"}}, "mean_isomer_shift_mm_per_s": 1.29}, "structure": {"cell": {"a": 3.176, "c": 13.823}, "sites": [["Sc", "2g", 0, 0, 0.1185], ["Sc", "2g", 0, 0, 0.3565], ["Ir", "1c", 0.5, 0.5, 0], ["Ir", "2h", 0.5, 0.5, 0.241], ["Ag", "1d", 0.5, 0.5, 0.5]], "relaxed_in": "r²SCAN", "starting_structure": "a guess, made by putting other elements into another crystal's structure, and relaxing or resizing it with learned potentials"}, "ground_state": {"method": "r²SCAN", "program": "dft", "energy_above_hull_meV_per_atom": 0, "magnetic_order": "none"}, "notes_on_the_results": {"notes": ["The parameters are for atoms at rest. Velocities are for the γ ray of 73 keV. The splitting has the sign of eQVzz, for the ground level's tabulated quadrupole moment Q of +751 mb (Stone, IAEA, INDC(NDS)-0833, 2021). A site's number counts its element's sites in the structure's order.", "At Ir2, a coarser mesh of k-points changes the quadrupole splitting by 0.02 mm/s.", "By Löwdin's projections in the DFT code, Ir1's d orbitals hold 8.12 electrons, and dxy + dx²−y² − (dxz + dyz)/2 − dz² is −0.05, with z along the axis of Vzz; Ir2's d orbitals hold 8.11 electrons, and dxy + dx²−y² − (dxz + dyz)/2 − dz² is −0.07, with z along the axis of Vzz. These counts move charge from anions to cations, so they compare only between sites with like neighbours, and to about 0.03 electron. A positive imbalance makes Vzz more positive, but uneven p orbitals, which aren't counted, often outweigh it.", "The isomer shift is against Ir metal, from the density at the nucleus by a straight line that is fitted to the measured shifts of 7 sites. So few sites make the known error itself unsure, and five of them are complex ions, which we calculated in salts of our own choice."]}, "run_times": {"this_property": ["r²SCAN single point with electric field gradients (8 atoms, 2,704 k-points): 2.1 min on 4 vCPUs (Intel Xeon).", "r²SCAN single point with electric field gradients on a coarser k-mesh as a check (8 atoms, 1,350 k-points): 42 s on 4 vCPUs (Intel Xeon).", "r²SCAN single point (8 atoms, 676 k-points): 23 s on 4 vCPUs (AMD EPYC).", "Together these used 13 vCPU-minutes."]}}